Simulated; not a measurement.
{"material": "amorphous Si₀.₈Zn₀.₂O₁.₈ on monolayer WSe₂", "family": "amorphous insulators on monolayer channels", "design": {"channel": "WSe2", "host": "Si", "guest": "Zn", "share": 0.2, "nitrogen": 0}, "what": "one cell of amorphous Si₀.₈Zn₀.₂O₁.₈", "formula": "Zn8O72Si32", "method": "Quenched from the melt with the learned potential PET-MAD, which also gave the vibrations, and relaxed with its cell in r²SCAN (our DFT code). The gap with vibrations is from one snapshot, so its difference from the gap at rest is noisy. A gap is at Γ. It passes over one filled level for every 20 anions, and up to as many empty ones that are spread over fewer than ten atoms. The optical permittivity is from r²SCAN in VASP.", "check_against_measurements": {"summary": "This method failed its check, against 20 barriers for holes by photoemission on MoS₂ and WS₂ of one or more layers. A change of insulator was 1.31 eV off (root mean square), where 0.5 was allowed and predicting no change gives 1.28. The values were 1.0 eV off, and the worst, one each of TiO₂ and ZnO, 2.5 eV. Three changes of channel on silica were 0.95 eV off, against 0.57. Six conduction edges by internal photoemission were from 0.4 eV too low to 1.4 eV too high. These figures are from before hydrogen was tethered to the anions in the melt. The channel's gap, which the barrier for electrons subtracts, is unchecked, as are the density, the permittivity and the bonds.", "properties": {}}, "caveats": ["By our own rule, a cell is partly crystallised if its cations' strongest Bragg peak is over half a perfect crystal's. Glassy ones have 0.15 to 0.4 of it, and some lie between.", "The hybrid's gaps of these glasses can miss those of real films by about 2 eV either way. Silica's is 9.9 eV against a measured 8.9 (Afanas'ev and Stesmans, 2000)."], "quench_ps": 13.8, "partly_crystallised": false, "density_g_cm3": 2.526, "optical_permittivity_zz": 2.2, "gap_ev": {"r2scan": 4.305, "hse06": 5.575, "dielectric_dependent_pbe0": 8.472, "dielectric_dependent_pbe0_with_vibrations": 8.06}, "cations": {"Si": {"anions_around": 4.0, "median_bond_angstrom": 1.619}, "Zn": {"anions_around": 3.5, "median_bond_angstrom": 1.966}}, "largest_force_left_ev_angstrom": 0.03, "structure_from_learned_potential": {"lattice_angstrom": [[11.933, 0.0, 0.0], [0.0, 11.933, 0.0], [0.0, 0.0, 11.933]], "sites_fractional": [["O", 0.7885, 0.3312, 0.6566], ["O", 0.4034, 0.931, 0.3119], ["O", 0.5852, 0.419, 0.2317], ["Si", 0.6943, 0.4266, 0.6333], ["O", 0.1669, 0.4075, 0.0995], ["Zn", 0.197, 0.0878, 0.6987], ["Si", 0.0246, 0.537, 0.8517], ["O", 0.3125, 0.5755, 0.7649], ["Zn", 0.0296, 0.3883, 0.0362], ["O", 0.5487, 0.0675, 0.8352], ["O", 0.7663, 0.9453, 0.7455], ["O", 0.3626, 0.3823, 0.1746], ["O", 0.164, 0.2201, 0.7652], ["O", 0.6045, 0.8034, 0.8103], ["O", 0.7076, 0.537, 0.7089], ["Si", 0.3522, 0.6725, 0.2348], ["Si", 0.4811, 0.1527, 0.9115], ["Zn", 0.0722, 0.9686, 0.0246], ["O", 0.5047, 0.8805, 0.987], ["Si", 0.3469, 0.2702, 0.2505], ["O", 0.2987, 0.5919, 0.1458], ["Si", 0.0481, 0.9547, 0.3151], ["Si", 0.5514, 0.3451, 0.3415], ["Si", 0.2853, 0.4637, 0.0953], ["O", 0.0403, 0.8189, 0.3312], ["O", 0.885, 0.3425, 0.459], ["O", 0.7731, 0.1688, 0.9436], ["O", 0.9149, 0.5485, 0.7734], ["Si", 0.2828, 0.9159, 0.2544], ["O", 0.6682, 0.2932, 0.3902], ["O", 0.1504, 0.6339, 0.4114], ["O", 0.644, 0.8078, 0.5959], ["Si", 0.7432, 0.6497, 0.0398], ["O", 0.4998, 0.4883, 0.8339], ["O", 0.0095, 0.3348, 0.6429], ["O", 0.1231, 0.4134, 0.4482], ["Zn", 0.8678, 0.8677, 0.0168], ["O", 0.4531, 0.7536, 0.2006], ["Si", 0.7943, 0.6079, 0.7826], ["O", 0.0801, 0.4121, 0.8373], ["O", 0.5116, 0.6321, 0.5245], ["Si", 0.2013, 0.6366, 0.7171], ["O", 0.2335, 0.7608, 0.6739], ["O", 0.6361, 0.7295, 0.0612], ["O", 0.5599, 0.8067, 0.3964], ["Si", 0.1139, 0.7084, 0.305], ["Si", 0.0118, 0.0951, 0.5267], ["Si", 0.4304, 0.5456, 0.4567], ["Si", 0.285, 0.0824, 0.0723], ["O", 0.1378, 0.5653, 0.619], ["O", 0.1849, 0.9777, 0.3212], ["O", 0.7326, 0.3198, 0.0987], ["Si", 0.3306, 0.859, 0.6719], ["O", 0.2837, 0.9787, 0.6431], ["Si", 0.1785, 0.5276, 0.4946], ["Si", 0.3932, 0.5594, 0.8729], ["O", 0.2489, 0.7719, 0.2653], ["O", 0.3896, 0.8582, 0.7952], ["O", 0.0039, 0.0035, 0.197], ["O", 0.4682, 0.2459, 0.3073], ["O", 0.0741, 0.638, 0.2034], ["O", 0.2607, 0.2797, 0.3534], ["O", 0.1052, 0.1887, 0.4893], ["O", 0.4232, 0.8246, 0.5764], ["Si", 0.7096, 0.4274, 0.1795], ["Si", 0.7686, 0.3859, 0.4081], ["O", 0.8485, 0.7184, 0.0848], ["O", 0.9644, 0.238, 0.0393], ["O", 0.3917, 0.6095, 0.344], ["O", 0.3168, 0.1628, 0.175], ["O", 0.5788, 0.367, 0.6747], ["Zn", 0.9213, 0.0014, 0.7448], ["O", 0.4397, 0.6813, 0.9124], ["Si", 0.7023, 0.8255, 0.7178], ["O", 0.9454, 0.2387, 0.8203], ["Zn", 0.0452, 0.1649, 0.1677], ["O", 0.598, 0.9066, 0.1936], ["O", 0.0187, 0.8292, 0.9958], ["Zn", 0.0097, 0.6817, 0.0679], ["O", 0.8955, 0.1571, 0.5662], ["O", 0.289, 0.9519, 0.1235], ["O", 0.565, 0.1932, 0.0161], ["O", 0.313, 0.5156, 0.5149], ["Si", 0.0573, 0.298, 0.7648], ["O", 0.0499, 0.2639, 0.2872], ["O", 0.9912, 0.5397, 0.9828], ["Si", 0.6794, 0.261, 0.9894], ["O", 0.7124, 0.4672, 0.5038], ["Si", 0.4833, 0.8048, 0.8749], ["O", 0.7957, 0.4365, 0.2852], ["O", 0.4932, 0.4301, 0.4296], ["O", 0.7218, 0.9299, 0.0095], ["O", 0.8016, 0.7337, 0.7315], ["O", 0.3668, 0.1021, 0.9669], ["Si", 0.6154, 0.8627, 0.0646], ["Si", 0.5342, 0.7678, 0.5256], ["Si", 0.9123, 0.1716, 0.9326], ["Si", 0.8956, 0.2922, 0.5847], ["O", 0.1542, 0.1007, 0.0422], ["Si", 0.5439, 0.3647, 0.8072], ["O", 0.7223, 0.5359, 0.1057], ["O", 0.9891, 0.0116, 0.4226], ["O", 0.9431, 0.0401, 0.9095], ["O", 0.6554, 0.346, 0.8864], ["O", 0.4543, 0.2676, 0.8395], ["Zn", 0.6905, 0.0206, 0.8751], ["Si", 0.1295, 0.2869, 0.3911], ["O", 0.3333, 0.4864, 0.9697], ["O", 0.0416, 0.0277, 0.6431], ["Si", 0.5097, 0.851, 0.2798], ["O", 0.7511, 0.6167, 0.9091], ["O", 0.1115, 0.6363, 0.8201]]}, "structure_after_r2scan": {"lattice_angstrom": [[12.538, -0.42, 0.042], [-0.42, 11.552, -0.009], [0.042, -0.009, 11.693]], "sites_fractional": [["O", 0.7833, 0.3002, 0.6481], ["O", 0.3983, 0.9453, 0.2988], ["O", 0.584, 0.4349, 0.2314], ["Si", 0.7102, 0.4111, 0.647], ["O", 0.1688, 0.3864, 0.0896], ["Zn", 0.1861, 0.0979, 0.6978], ["Si", 0.0242, 0.5563, 0.8524], ["O", 0.3162, 0.5692, 0.7655], ["Zn", 0.0331, 0.4016, 0.0364], ["O", 0.5525, 0.0601, 0.8256], ["O", 0.7641, 0.947, 0.7466], ["O", 0.3549, 0.3815, 0.1804], ["O", 0.1454, 0.2357, 0.7535], ["O", 0.6006, 0.7961, 0.8033], ["O", 0.7425, 0.5065, 0.7427], ["Si", 0.3485, 0.6718, 0.2296], ["Si", 0.4863, 0.1377, 0.9082], ["Zn", 0.0834, 0.9572, 0.0276], ["O", 0.5171, 0.8803, 0.9863], ["Si", 0.3483, 0.2632, 0.2545], ["O", 0.2915, 0.587, 0.1404], ["Si", 0.0591, 0.9441, 0.3128], ["Si", 0.5469, 0.3588, 0.3444], ["Si", 0.2832, 0.4524, 0.0923], ["O", 0.051, 0.8035, 0.3289], ["O", 0.8681, 0.3322, 0.4454], ["O", 0.7704, 0.1792, 0.946], ["O", 0.9312, 0.6036, 0.7743], ["Si", 0.28, 0.915, 0.2514], ["O", 0.6547, 0.3066, 0.3936], ["O", 0.1563, 0.6213, 0.41], ["O", 0.6318, 0.8334, 0.5874], ["Si", 0.7487, 0.6662, 0.0472], ["O", 0.4979, 0.4859, 0.8247], ["O", 0.9922, 0.3356, 0.6308], ["O", 0.1326, 0.3974, 0.4511], ["Zn", 0.871, 0.8856, 0.0171], ["O", 0.4432, 0.763, 0.1908], ["Si", 0.8056, 0.6245, 0.7834], ["O", 0.0532, 0.4221, 0.8294], ["O", 0.493, 0.6527, 0.5314], ["Si", 0.2131, 0.6328, 0.7219], ["O", 0.2479, 0.7589, 0.6706], ["O", 0.6413, 0.7319, 0.0741], ["O", 0.5423, 0.8249, 0.3909], ["Si", 0.1195, 0.6941, 0.3021], ["Si", 0.0118, 0.0793, 0.5286], ["Si", 0.4255, 0.554, 0.4581], ["Si", 0.2869, 0.0756, 0.0632], ["O", 0.1472, 0.5555, 0.6249], ["O", 0.1901, 0.9746, 0.3235], ["O", 0.7209, 0.3154, 0.1144], ["Si", 0.3347, 0.8716, 0.6793], ["O", 0.2801, 0.99, 0.6725], ["Si", 0.1852, 0.5182, 0.4981], ["Si", 0.3964, 0.5502, 0.8703], ["O", 0.25, 0.7657, 0.2652], ["O", 0.3974, 0.857, 0.7993], ["O", 0.0222, 0.9921, 0.191], ["O", 0.4647, 0.2524, 0.3102], ["O", 0.0749, 0.6243, 0.1966], ["O", 0.265, 0.2606, 0.3594], ["O", 0.1125, 0.1728, 0.5008], ["O", 0.4216, 0.858, 0.5753], ["Si", 0.7048, 0.4367, 0.1812], ["Si", 0.7618, 0.3938, 0.4117], ["O", 0.8463, 0.7372, 0.1089], ["O", 0.9656, 0.2405, 0.0404], ["O", 0.3901, 0.6095, 0.3387], ["O", 0.3239, 0.154, 0.1709], ["O", 0.5918, 0.3584, 0.6816], ["Zn", 0.915, 0.9996, 0.7532], ["O", 0.4427, 0.6755, 0.9171], ["Si", 0.6931, 0.8284, 0.7081], ["O", 0.9383, 0.2264, 0.8138], ["Zn", 0.0632, 0.1678, 0.1515], ["O", 0.5938, 0.9229, 0.1916], ["O", 0.0092, 0.8263, 0.9832], ["Zn", 0.9944, 0.6904, 0.0808], ["O", 0.8997, 0.1401, 0.5507], ["O", 0.2741, 0.9407, 0.1152], ["O", 0.5672, 0.1747, 0.0174], ["O", 0.313, 0.5109, 0.5148], ["Si", 0.0404, 0.303, 0.7547], ["O", 0.0626, 0.2399, 0.2925], ["O", 0.9864, 0.5473, 0.985], ["Si", 0.6752, 0.258, 0.9975], ["O", 0.7285, 0.4721, 0.5215], ["Si", 0.4879, 0.8026, 0.8734], ["O", 0.7847, 0.4576, 0.2899], ["O", 0.4957, 0.4452, 0.4351], ["O", 0.7253, 0.9367, 0.0092], ["O", 0.7777, 0.729, 0.6998], ["O", 0.3723, 0.0843, 0.9606], ["Si", 0.6209, 0.8683, 0.0665], ["Si", 0.5209, 0.7931, 0.5245], ["Si", 0.9027, 0.1729, 0.9373], ["Si", 0.8868, 0.277, 0.5703], ["O", 0.1652, 0.1003, 0.0293], ["Si", 0.5472, 0.3625, 0.8124], ["O", 0.7291, 0.5351, 0.0891], ["O", 0.9969, 0.9921, 0.4217], ["O", 0.9229, 0.0357, 0.9222], ["O", 0.6469, 0.3521, 0.9019], ["O", 0.4599, 0.2575, 0.8426], ["Zn", 0.6873, 0.0228, 0.8719], ["Si", 0.1403, 0.2681, 0.3961], ["O", 0.3394, 0.4691, 0.9679], ["O", 0.0329, 0.0178, 0.6513], ["Si", 0.499, 0.867, 0.2713], ["O", 0.7712, 0.6611, 0.9104], ["O", 0.1312, 0.6395, 0.8297]]}, "run_times": ["r²SCAN and HSE06 on the channel in our DFT code, 2 runs (3 to 12 atoms): 24 to 45 s each on 16 vCPUs (AMD EPYC, Intel Xeon).", "melt, quench and vibrations of the glass with PET-MAD, 6 runs (112 atoms): 1,899 to 2,480 s each on 4 vCPUs (AMD EPYC).", "r²SCAN relaxation of the glass in our DFT code, 6 runs (112 atoms): 128 to 332 s each on 16 vCPUs (AMD EPYC).", "levels of the glass in our DFT code, once with HSE06 and twice with dielectric-dependent PBE0, 6 runs (112 atoms): 210 to 525 s each on 16 vCPUs (AMD EPYC, Intel Xeon).", "melt and quench of the film with PET-MAD, 16 runs (152 atoms): 908 to 1,952 s each on 4 vCPUs (AMD EPYC, Intel Xeon).", "relaxation of the sheet on the film with PET-MAD and D3, 16 runs (188 atoms): 293 to 1,693 s each on 4 vCPUs (AMD EPYC, Intel Xeon).", "r²SCAN+rVV10 relaxation of the stack in our DFT code, 16 runs (188 atoms): 81 to 198 s each on 16 vCPUs (AMD EPYC, Intel Xeon)."]}